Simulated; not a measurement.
{"formula": "Sr2CuZn3Ge4", "space_group": "P-4m2", "property": "electric field gradients and quadrupole couplings", "method": {"name": "r²SCAN", "program": "dft", "known_error": "In our tests on 74 crystals, 83 quadrupole couplings of various elements lay typically 10% from the measured ones, and within 25% four times in five, though small ones can be far off."}, "notes": ["The gradients are for atoms at rest. Vzz is the tensor's principal value of largest size. A coupling is the size of eQVzz/h, for the isotope's tabulated quadrupole moment Q (Stone, IAEA, INDC(NDS)-0833, 2021). A site's number counts its element's sites in the structure's order."], "caution": "Some of these results are doubtful; see the notes after them.", "values": {"sites": {"Sr": {"Vzz_1e21_V_per_m2": 1.76, "asymmetry": 0.67, "isotope": "87Sr", "quadrupole_coupling_size_MHz": 13.0, "highest_NQR_line_MHz": 2.08}, "Cu": {"Vzz_1e21_V_per_m2": -0.71, "asymmetry": 0.0, "Vzz_axis": "along c", "isotope": "63Cu", "quadrupole_coupling_size_MHz": 3.77, "highest_NQR_line_MHz": 1.88}, "Zn1": {"Vzz_1e21_V_per_m2": -1.45, "asymmetry": 0.0, "isotope": "67Zn", "quadrupole_coupling_size_MHz": 4.28, "highest_NQR_line_MHz": 1.28}, "Zn2": {"Vzz_1e21_V_per_m2": -3.1, "asymmetry": 0.06, "isotope": "67Zn", "quadrupole_coupling_size_MHz": 9.13, "highest_NQR_line_MHz": 2.74}, "Ge1": {"Vzz_1e21_V_per_m2": -12.8, "asymmetry": 0.0, "isotope": "73Ge", "quadrupole_coupling_size_MHz": 60.8, "highest_NQR_line_MHz": 10.1}, "Ge2": {"Vzz_1e21_V_per_m2": -13.5, "asymmetry": 0.0, "isotope": "73Ge", "quadrupole_coupling_size_MHz": 63.9, "highest_NQR_line_MHz": 10.7}, "Ge3": {"Vzz_1e21_V_per_m2": -0.95, "asymmetry": 0.33, "isotope": "73Ge", "quadrupole_coupling_size_MHz": 4.48, "highest_NQR_line_MHz": 0.74}}}, "structure": {"cell": {"a": 4.315, "c": 10.593}, "sites": [["Sr", "2g", 0, 0.5, 0.2436], ["Cu", "1a", 0, 0, 0], ["Zn", "1b", 0.5, 0.5, 0], ["Zn", "2g", 0, 0.5, 0.6374], ["Ge", "1c", 0.5, 0.5, 0.5], ["Ge", "1d", 0, 0, 0.5], ["Ge", "2g", 0, 0.5, 0.8725]], "relaxed_in": "r²SCAN", "starting_structure": "a calculated one from the Alexandria database"}, "ground_state": {"method": "r²SCAN", "program": "dft", "energy_above_hull_meV_per_atom": 28, "magnetic_order": "none"}, "notes_on_the_results": {"notes": ["By Löwdin's projections, Cu's d orbitals hold 9.73 electrons, and dxy + dx²−y² − (dxz + dyz)/2 − dz² is +0.02, with z along the axis of Vzz. These counts move charge from anions to cations, so they compare only between sites with like neighbours, and to about 0.03 electron. A positive imbalance makes Vzz more positive, but uneven p orbitals, which aren't counted, often outweigh it.", "At Sr, Zn1, Zn2, Ge1, Ge2 and Ge3, a coarser mesh of k-points may change the gradient by up to a quarter, or by 0.04 × 10²¹ V/m² where it is small."]}, "run_times": {"this_property": ["r²SCAN single point with electric field gradients, 2 runs (10 atoms): 14 s (968 k-points) and 29 s (1,960 k-points) on 16 vCPUs (AMD EPYC).", "r²SCAN single point (10 atoms, 432 k-points): 46 s on 4 vCPUs (AMD EPYC).", "Together these used 15 vCPU-minutes."]}}